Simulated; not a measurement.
{"formula": "La7Ru2Ag2", "space_group": "Imm2", "property": "Mössbauer parameters", "of": {"nucleus": "99Ru"}, "method": {"name": "r²SCAN", "program": "dft", "known_error": "In our tests its isomer shifts missed 11 measured ones by 0.06 mm/s on average, of a range of 1.9."}, "notes": ["The parameters are for atoms at rest. Velocities are for the γ ray of 89.4 keV. The coupling is eQVzz, for the excited level's tabulated quadrupole moment Q of +231 mb (Stone, IAEA, INDC(NDS)-0833, 2021).", "The hyperfine field rests on the calculated magnetic order, leaves out its orbital and dipolar parts, which can be as large, and isn't given as a value. In our tests on two oxides, with parallel spins, it was 0.9 and 2.9 times the measured one.", "The isomer shift is against Ru metal, from the density at the nucleus by a straight line that is fitted to the measured shifts of 11 sites. Four of those are complex ions, which we calculated in salts of our own choice. We haven't compared this nucleus's calculated couplings with measured ones.", "The gradients are those of the magnetic state, whose order, uneven filling of the orbitals or slight distortion can give a site a gradient or an asymmetry that the structure's symmetry forbids.", "Where the asymmetry is near 1, the signs and Vzz's axis say little."], "caution": "The crystal's structure or ground state is in some doubt; see the notes after the results.", "values": {"sites": {"Ru": {"isomer_shift_mm_per_s": 0.17, "quadrupole_coupling_mm_per_s": -0.52, "Vzz_1e21_V_per_m2": -6.66, "asymmetry": 0.84, "Vzz_axis": "at 85° to its shortest bond (to La)", "contact_hyperfine_field_T": null}}}, "structure": {"cell": {"a": 4.029, "b": 16.093, "c": 10.036}, "sites": [["La", "2a", 0, 0, 0], ["La", "4d", 0, 0.1263, 0.4211], ["La", "4d", 0, 0.319, 0.612], ["La", "4d", 0, 0.348, 0.2659], ["Ru", "4d", 0, 0.252, 0.9325], ["Ag", "2a", 0, 0, 0.6787], ["Ag", "2b", 0, 0.5, 0.7617]], "relaxed_in": "r²SCAN", "starting_structure": "a calculated one from the Alexandria database"}, "ground_state": {"method": "r²SCAN", "program": "dft", "energy_above_hull_meV_per_atom": 77, "magnetic_order": "ferromagnetic", "kind_of_order_is_decided_in_this_method": false}, "notes_on_the_results": {"notes": ["At Ru the calculation gives a contact hyperfine field of −0.6 T, counted as positive along the crystal's net spin moment.", "By Löwdin's projections, Ru's d orbitals hold 7.52 electrons, and dxy + dx²−y² − (dxz + dyz)/2 − dz² is +0.05, with z along the axis of Vzz. These counts move charge from anions to cations, so they compare only between sites with like neighbours, and to about 0.03 electron. A positive imbalance makes Vzz more positive, but uneven p orbitals, which aren't counted, often outweigh it.", "The remaining notes are on the crystal's structure and ground state.", "The magnetic order is undecided, since a rougher run with opposed spins, which are slight within the atomic spheres, ended near or below parallel spins and wasn't followed up. DFT often gives a metal weak moments that the real one lacks, so this one's may not be real."]}, "run_times": {"this_property": ["r²SCAN single point with electric field gradients, 2 runs (11 atoms, spin-polarised): 2.0 min (288 k-points) and 13 min (576 k-points) on 16 vCPUs (AMD EPYC).", "r²SCAN single point (11 atoms, 288 k-points, spin-polarised): 2.5 min on 16 vCPUs (AMD EPYC).", "Together these used 4.6 vCPU-hours."]}}